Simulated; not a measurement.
{"formula": "Sc4Ir2CuZn", "space_group": "R-3m", "property": "electric field gradients and quadrupole couplings", "method": {"name": "r²SCAN", "program": "dft", "known_error": "These runs use's own PAW data, which differ from the ground state's."}, "notes": ["The gradients are for atoms at rest. Vzz is the tensor's principal value of largest size. A coupling is the size of eQVzz/h, for the isotope's tabulated quadrupole moment Q (Stone, IAEA, INDC(NDS)-0833, 2021). A site's number counts its element's sites in the structure's order.", "Spin–orbit coupling is left out, which can move the gradients at and beside Ir. In our tests it moved some heavy elements' by next to nothing, and Bi's in Bi₂Se₃ by over half."], "caution": "Some of these results are doubtful; see the notes after them.", "structure": {"cell": {"a": 4.585, "c": 22.451}, "sites": [["Sc", "6c", 0, 0, 0.1234], ["Sc", "6c", 0, 0, 0.3735], ["Ir", "6c", 0, 0, 0.2494], ["Cu", "3a", 0, 0, 0], ["Zn", "3b", 0, 0, 0.5]], "relaxed_in": "r²SCAN", "starting_structure": "a calculated one from the Alexandria database"}, "values": {"sites": {"Sc1": {"Vzz_1e21_V_per_m2": -0.1, "asymmetry": 0.0, "isotope": "45Sc", "quadrupole_coupling_size_MHz": 0.513, "highest_NQR_line_MHz": 0.11}, "Sc2": {"Vzz_1e21_V_per_m2": 0.09, "asymmetry": 0.0, "isotope": "45Sc", "quadrupole_coupling_size_MHz": 0.47, "highest_NQR_line_MHz": 0.101}, "Ir": {"Vzz_1e21_V_per_m2": 0.08, "asymmetry": 0.0, "Vzz_axis": "along c (towards a neighbouring Sc)", "isotope": "191Ir", "quadrupole_coupling_size_MHz": 1.52, "highest_NQR_line_MHz": 0.759}, "Cu": {"Vzz_1e21_V_per_m2": 0.15, "asymmetry": 0.0, "isotope": "63Cu", "quadrupole_coupling_size_MHz": 0.792, "highest_NQR_line_MHz": 0.396}, "Zn": {"Vzz_1e21_V_per_m2": -0.23, "asymmetry": 0.0, "isotope": "67Zn", "quadrupole_coupling_size_MHz": 0.671, "highest_NQR_line_MHz": 0.201}}}, "ground_state": {"method": "r²SCAN", "program": "dft", "energy_above_hull_meV_per_atom": 7, "magnetic_order": "none"}, "notes_on_the_results": {"notes": ["By Löwdin's projections in the DFT code, Ir's d orbitals hold 8.18 electrons, and dxy + dx²−y² − (dxz + dyz)/2 − dz² is 0.00, with z along the axis of Vzz. These counts move charge from anions to cations, so they compare only between sites with like neighbours, and to about 0.03 electron. A positive imbalance makes Vzz more positive, but uneven p orbitals, which aren't counted, often outweigh it.", "The gradient at Ir is less sure than the known error says.", "At Sc1, Sc2, Cu and Zn, a coarser mesh of k-points may change the gradient by up to a quarter, or by 0.04 × 10²¹ V/m² where it is small."]}, "run_times": {"this_property": ["r²SCAN single point with electric field gradients (8 atoms, 2,916 k-points): 46 s on 4 vCPUs (Intel Xeon).", "r²SCAN single point with electric field gradients on a coarser k-mesh as a check (8 atoms, 1,372 k-points): 33 s on 4 vCPUs (Intel Xeon).", "r²SCAN single point (8 atoms, 864 k-points): 30 s on 4 vCPUs (AMD EPYC).", "Together these used 7.3 vCPU-minutes."]}}